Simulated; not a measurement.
{"formula": "Pd3PtIn", "space_group": "P-1", "property": "plasma frequency and Fermi velocity", "method": {"name": "r²SCAN", "program": "The DFT code and BoltzTraP2 26.3.1", "known_error": "In our tests on 28 metals, its plasma frequencies missed the measured ones by 13% in the median and were mostly too high, most of all in the magnets Fe and FeSn, at 1.7 and 2.6 times the measured."}, "notes": ["BoltzTraP2 interpolated the bands from 16130 irreducible k-points. The sums over the Fermi surface are at 300 K, without spin–orbit coupling. The plasma frequency is Drude's, unscreened. All electrons are taken to have one mean free path λ, which isn't calculated. Correlations that make electrons heavier are left out."], "values": {"plasma_frequency_eV": 4.22, "rms_fermi_velocity_1e5_m_per_s": 4.81, "resistivity_times_mean_free_path_1e-16_ohm_m2": 14.7, "lowest_plasma_frequency_eV": 3.87, "highest_plasma_frequency_eV": 4.8, "resistivity_times_mean_free_path_along_best_axis_1e-16_ohm_m2": 12.1, "resistivity_times_mean_free_path_along_worst_axis_1e-16_ohm_m2": 16.7}, "structure": {"cell": {"a": 4.848, "b": 4.881, "c": 7.452, "alpha": 71.35, "beta": 71.72, "gamma": 80.25}, "sites": [["Pd", "2i", 0.2476, 0.3491, 0.0493], ["Pd", "2i", 0.2499, 0.5547, 0.6504], ["Pd", "2i", 0.2517, 0.9495, 0.8485], ["Pt", "2i", 0.2535, 0.1447, 0.4507], ["In", "2i", 0.2497, 0.7473, 0.2473]], "relaxed_in": "r²SCAN", "starting_structure": "a calculated one from the Alexandria database"}, "ground_state": {"method": "r²SCAN", "program": "dft", "energy_above_hull_meV_per_atom": 15, "magnetic_order": "none"}, "notes_on_the_results": {"notes": ["The plasma frequency is 4.80 eV at 17° from b, 3.94 at 11° from [01−1] and 3.87 at 14° from the normal to the bc plane, with a root mean square of 4.22. On their own k-mesh, these sums have 0.47 states per eV and atom at the Fermi level.", "The resistivity times λ is 12.1 × 10⁻¹⁶ Ω m² at 21° from b, 16.4 at 20° from a and 16.7 at 8° from [11−1], with a harmonic mean of 14.7."]}, "run_times": {"this_property": ["r²SCAN single point with band energies, 32 runs (10 atoms, 320 k-points): from 19 s (bands at 272 k-points) to 42 s (bands at 948 k-points) on 16 vCPUs (AMD EPYC), summing to 15 min.", "BoltzTraP2, band interpolation and Boltzmann transport, 3 runs (10 atoms, 8 bands): from 6 s (272 irreducible k-points) to 20 s (2,025 irreducible k-points) on 4 vCPUs (AMD EPYC), summing to 34 s.", "BoltzTraP2, band interpolation and Boltzmann transport, 2 runs (10 atoms, 8 bands): 67 s (5,612 irreducible k-points) and 12 min (16,130 irreducible k-points) on 32 vCPUs (Intel Xeon).", "Together these used 11 vCPU-hours."]}}